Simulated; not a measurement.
{"formula": "Ca2BiMnO6", "space_group": "Cmc2_1", "property": "lattice thermal conductivity", "of": {"temperature_K": 600}, "method": {"name": "the phonons' Boltzmann equation with three-phonon, four-phonon and isotope scattering but none by spins, and wave-like tunnelling between branches, on forces from r²SCAN+U", "program": "The DFT code, phono3py 4.13 and FourPhonon 1.3, with our own scripts for the force constants", "known_error": "In our test of r²SCAN near 300 K on 7 crystals with such strongly damped phonons, it was typically a factor of 1.4 from the measured value, and mostly too low. None of those was a metal or a magnet, or held hydrogen."}, "notes": ["The crystal is taken as perfectly ordered, and any mixing of its elements on one kind of site, as in a solid solution, would usually lower the conductivity, and greatly if their masses differ widely.", "The conductivity is a mean over directions, for the perfect lattice as it is at 0 K, whether or not that survives to this temperature.", "The force constants were fitted to the forces in 70 randomly displaced supercells, with Born charges found by perturbation theory with PBEsol+U, on the crystal as relaxed in that, with a U of 3.9 eV on Mn.", "The forces are those of the ferromagnetic state that was calculated, at 0 K. Heat that the spins carry is left out, and so is their scattering of phonons. That scattering would lower the lattice's part, above all where the spins are disordered. In our test at 300 K, MnF₂, MnO and MnTe, and NiO and Fe₂O₃ with a U, came out at 0.7 to 1.4 times their measured conductivities, but Cr₂O₃ at 3.4 times.", "The strongest bonds set the cubic forces' share, which says little of a loosely held atom.", "The carriers' medians are weighted by the heat that each mode carries, and that of the free path needn't be the product of the other two. These medians follow whichever modes still carry the heat, so more scattering can raise them.", "The carriers' speed along a direction is only its part that way, and the figures that name no direction are of the mean.", "Branches are counted from the lowest at each wavevector.", "The phonons' mesh has 270 wavevectors, and a listed mode's share of the heat is that of all its equivalent wavevectors together. The modes nearest Γ also stand for the longer waves that the mesh misses, so their shares, and those of the lowest frequencies, depend on the mesh. The four-phonon rates are sampled at random, so the lifetime and share of a mode that is scattered mostly that way can be far off.", "Tunnelling between branches is in the conductivity, and is left out of the shares of the heat and of the medians.", "The heat capacity and the diffusivity too are the vibrations' alone.", "Wavevectors q are in the reciprocal axes of the conventional cell. After ≡ comes the shortest equivalent one.", "The vibrations are calculated without spin–orbit coupling, which can shift them with such heavy atoms.", "The remaining notes are on the crystal's structure and ground state.", "In our tests on oxides, the gap in r²SCAN with a U missed measured ones by 0.5 eV on average, and was about as often too wide as too narrow.", "r²SCAN+U can choose the wrong magnetic order, or give one to a crystal that really has none."], "caution": "Some of these results are doubtful; see the notes after them.", "values": {"conductivity_W_per_m_K": 1.2, "conductivity_by_axis_W_per_m_K": {"a": 1.2, "b": 0.72, "c": 1.8}, "isotopically_pure_conductivity_W_per_m_K": 1.2, "conductivity_in_100_nm_grains_W_per_m_K": 1.1, "conductivity_by_axis_within_one_100_nm_grain_W_per_m_K": {"a": 1.0, "b": 0.69, "c": 1.6}, "frequency_below_which_heat_is_carried_in_100_nm_grains_cm-1": {"50%": 49, "90%": 447}, "percent_of_heat_by_the_lowest_three_branches_in_100_nm_grains": 63, "lattice_thermal_diffusivity_mm2_per_s": 0.46, "isochoric_heat_capacity_MJ_per_m3_K": 2.66, "heat_carriers": {"median_free_path_nm": 8.4, "median_speed_km_per_s": 2.4, "median_lifetime_ps": 3.2, "percent_of_heat_capacity_that_carries_half_the_heat": 0.5}, "heat_carriers_along_the_best_direction": {"median_speed_km_per_s": 2.1, "median_lifetime_ps": 2.6, "percent_of_heat_capacity_that_carries_half_the_heat": 0.55}, "heat_carriers_along_the_worst_direction": {"median_speed_km_per_s": 1.7, "median_lifetime_ps": 2.3, "percent_of_heat_capacity_that_carries_half_the_heat": 0.26}, "frequency_below_which_heat_is_carried_cm-1": {"50%": 46, "90%": 415}, "percent_of_heat_by_frequency_cm-1": {"0 to 50": 60, "50 to 100": 13, "100 to 150": 6, "150 to 200": 2, "200 to 250": 2, "250 to 300": 1, "300 to 350": 4, "350 to 400": 2, "400 to 450": 2, "450 to 500": 4, "over 500": 5}, "percent_of_heat_by_branch": {"1": 15, "2": 30, "3": 24, "4": 1, "5": 2, "6": 2, "7 to 60": 27}, "modes_that_carry_the_most_heat": [{"branch": 3, "at": "q = (0, 0, 1/9)", "equivalent_wavevectors": 2, "frequency_cm-1": 39, "speed_km_per_s": 5.3, "lifetime_ps": 13, "percent_of_heat": 7.5}, {"branch": 2, "at": "q = (1/5, 0, 1/9)", "equivalent_wavevectors": 4, "frequency_cm-1": 32, "speed_km_per_s": 3.0, "lifetime_ps": 14, "percent_of_heat": 5.2}, {"branch": 3, "at": "q = (1/5, 0, 0)", "equivalent_wavevectors": 2, "frequency_cm-1": 38, "speed_km_per_s": 4.8, "lifetime_ps": 7.6, "percent_of_heat": 4.5}, {"branch": 2, "at": "q = (1/5, 0, 0)", "equivalent_wavevectors": 2, "frequency_cm-1": 19, "speed_km_per_s": 2.6, "lifetime_ps": 23, "percent_of_heat": 3.9}, {"branch": 3, "at": "q = (1/5, 0, 1/9)", "equivalent_wavevectors": 4, "frequency_cm-1": 48, "speed_km_per_s": 4.0, "lifetime_ps": 5.4, "percent_of_heat": 3.7}, {"branch": 1, "at": "q = (0, 0, 1/9)", "equivalent_wavevectors": 2, "frequency_cm-1": 16, "speed_km_per_s": 2.5, "lifetime_ps": 26, "percent_of_heat": 3.4}, {"branch": 2, "at": "q = (1/5, 1/3, 1/9)", "equivalent_wavevectors": 8, "frequency_cm-1": 37, "speed_km_per_s": 2.7, "lifetime_ps": 5.0, "percent_of_heat": 3.0}, {"branch": 2, "at": "q = (0, 0, 1/9)", "equivalent_wavevectors": 2, "frequency_cm-1": 18, "speed_km_per_s": 2.6, "lifetime_ps": 20, "percent_of_heat": 2.9}], "heat_capacity_weighted_anharmonic_linewidth_percent_of_frequency": 7.6, "cubic_forces_at_classical_thermal_displacements_percent_of_harmonic": 23, "four_phonon_percent_of_heat_carrying_phonons_scattering": 20, "tunnelling_percent_of_conductivity": 41}, "structure": {"cell": {"a": 8.851, "b": 11.848, "c": 5.533}, "sites": [["Ca", "8b", 0.196, 0.1057, 0], ["Bi", "4a", 0, 0.4088, 0.0123], ["Mn", "4a", 0, 0.1835, 0.4508], ["O", "4a", 0, 0.0531, 0.319], ["O", "4a", 0, 0.183, 0.7558], ["O", "8b", 0.1523, 0.4967, 0.7515], ["O", "8b", 0.1551, 0.2453, 0.3307]], "relaxed_in": "r²SCAN+U (U = 1.7 eV on Mn)", "starting_structure": "a calculated one from the Open Quantum Materials Database"}, "ground_state": {"method": "r²SCAN+U", "program": "dft", "energy_above_hull_meV_per_atom": 44, "magnetic_order": "ferromagnetic"}, "notes_on_the_results": {"notes": ["The conductivity would be 19% higher without four-phonon scattering, and unchanged in the relaxation-time approximation.", "Our own correction for the longest sound waves, which phono3py's mesh samples poorly, gives 9% of the conductivity.", "The grains' walls are taken to scatter every phonon. The conductivity in grains includes 0.51 W/(m K) of tunnelling, which was calculated again with the walls' scattering added to the modes' widths. The values by axis within one grain include tunnelling.", "Tunnelling isn't calculated again for the mean values without four-phonon scattering and with one isotope of each element, but is held at 0.51 W/(m K).", "By the fitted force constants, the lowest optical mode at Γ is 71 cm⁻¹, moving the atoms mostly along a, with 72% of its kinetic energy on Bi and 17% on Ca; and the lowest mode of the waves that double the cell, at the zone-boundary point q = (1, 0, 0) ≡ (0, 1, 0), is 45 cm⁻¹, with 53% of its kinetic energy on Ca, 22% on O, 13% on Mn and 12% on Bi. A mode can be low because its atoms are heavy, so these shares needn't show which atom is held most loosely.", "At 600 K its phonons are strongly damped. Heat then also shifts their frequencies, which is left out, and can change the value by a third or more.", "A separate calculation of its harmonic spectrum, by frozen waves, found no imaginary mode at its own wavevectors."]}, "run_times": {"this_property": ["Drawing of randomly displaced supercells: 2 s on 4 vCPUs (AMD EPYC).", "r²SCAN+U single point, 74 runs (spin-polarised): from 20 s (60 atoms, 6 k-points) to 1.8 min (100 atoms, 2×2×2 k-mesh) on 16 vCPUs (AMD EPYC), summing to 64 min.", "PBEsol+U single point, 4 runs (20 atoms, spin-polarised): from 15 s (24 k-points, light settings) to 25 s (36 k-points) on 4 vCPUs (AMD EPYC), summing to 80 s.", "PBEsol+U single point (20 atoms, 175 k-points, spin-polarised): 18 s on 16 vCPUs (AMD EPYC).", "PBEsol+U search for the lowest filling of the orbitals, 2 runs (20 atoms, 8 k-points, spin-polarised, light settings): 11 to 12 s each on 4 vCPUs (AMD EPYC).", "PBEsol+U relaxation (20 atoms, 36 k-points, spin-polarised, 7 steps): 17 s on 16 vCPUs (AMD EPYC).", "PBEsol+U single point with band energies, 3 runs (20 atoms, 175 k-points, spin-polarised): from 21 s (bands at 6 k-points) to 32 s (bands at 59 k-points) on 16 vCPUs (AMD EPYC), summing to 77 s.", "PBEsol+U DFPT permittivity and Born charges with their ground state (20 atoms, 54 k-points, further k-points of its own for the field's response, spin-polarised): 55 s on 16 vCPUs (AMD EPYC).", "phono3py and FourPhonon, phonon Boltzmann transport with three-phonon scattering and randomly sampled four-phonon processes, after a fit of force constants to given forces (20 atoms, 270 three-phonon q-points): 4.2 min on 16 vCPUs (AMD EPYC).", "Together these used 19 vCPU-hours."]}}